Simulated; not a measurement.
{"formula": "Sc3Mg2Co", "space_group": "Cmmm", "property": "magnetic ground state among collinear orders", "method": {"name": "r²SCAN", "program": "dft", "known_error": "On metals of V to Ni other than oxides and halides in our tests, it told rightly whether a magnet has a net moment or is an antiferromagnet in 82 of 96, made strong magnets' net moments 14% too large on average, and gave moments to 13 of 22 that have no magnetic order. Its competing phases and elements may have used any of our builds. Put on one zero, their energies agreed within 0.13 meV per atom in nine of ten, but about one magnetic run in fifty ended in another state."}, "notes": ["The moments are spins alone, and a site's is that within a sphere whose radius is about 0.4 of its atom's shortest bond.", "A label such as Sc1 counts that element's sites, in the structure's order.", "r²SCAN puts the magnetic metals Cr, Fe and Co too low in energy beside many of their compounds, so one that has been made can seem unstable, most of all where that element is among its competing phases.", "Plain r²SCAN's moments in the antiferromagnetic metals that we tested were about right where the measured ones are large, but 1 to 2 μB too high where those are about 2 μB or less. Plain r²SCAN also gives moments, small or large, to many metals that have no magnetic order."], "caution": "Some of these results are doubtful; see the notes after them.", "values": {"magnetic_order": "antiferromagnetic", "kind_of_order_is_decided_in_this_method": false, "net_moment_μB_per_formula_unit": 0.0, "site_moments_μB": {"Sc1": [0.06, -0.06], "Sc2": [0.13, -0.13], "Co": [0.69, -0.69]}, "list_of_orders": [{"order": "the ground state's order (spins opposed in all of the Co–Co pairs at 8.26 Å)", "energy_meV_per_magnetic_atom": -2.3}, {"order": "no moments", "energy_meV_per_magnetic_atom": 0}]}, "structure": {"cell": {"a": 4.992, "b": 15.946, "c": 3.302}, "sites": [["Sc", "2a", 0, 0, 0], ["Sc", "4j", 0, 0.3815, 0.5], ["Mg", "4i", 0, 0.1983, 0], ["Co", "2b", 0.5, 0, 0]], "relaxed_in": "r²SCAN", "starting_structure": "a calculated one from the Alexandria database"}, "ground_state": {"method": "r²SCAN", "program": "dft", "energy_above_hull_meV_per_atom": 147}, "notes_on_the_results": {"notes": ["By their coarse meshes of k-points, the list's energies can be several meV off.", "The magnetic order is undecided, since the lowest states are too close to rank with confidence. One of them has a net moment of 0.4 μB per formula unit, and the values are for another. Spins are parallel out to 8.28 Å, and opposed in all of the Co–Co pairs at 8.35 Å and in all at 8.98 Å. The spins form alternating (010) layers, 8.0 Å apart. DFT often gives a metal weak moments that the real one lacks, so this one's may not be real.", "This is the lowest state found from eight collinear starts. The list's distances and energies, per Co, are from rougher runs with fewer k-points, on the structure to which parallel spins first relaxed. With the two compared states relaxed and with the full k-points, this state lies 0.3 meV per Co below the state whose large Co spins are parallel.", "Parallel spins gain 18.2 meV per Co over the state without moments, to which they first led, when they are relaxed from the opposed order's symmetrised structure and larger moments. That shifts atoms by up to 0.05 Å, and the gain includes any tilts or other moves that come with it. The comparison of the orders is with that state."]}}